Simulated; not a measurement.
{"formula": "Ca2Pd2Al3", "space_group": "C2/m", "property": "plasma frequency and Fermi velocity", "method": {"name": "r²SCAN", "program": "The DFT code and BoltzTraP2 26.3.1", "known_error": "In our tests on 28 metals, its plasma frequencies missed the measured ones by 13% in the median and were mostly too high, most of all in the magnets Fe and FeSn, at 1.7 and 2.6 times the measured."}, "notes": ["BoltzTraP2 interpolated the bands from 2871 irreducible k-points. The sums over the Fermi surface are at 300 K, without spin–orbit coupling. The plasma frequency is Drude's, unscreened. All electrons are taken to have one mean free path λ, which isn't calculated. Correlations that make electrons heavier are left out."], "values": {"plasma_frequency_eV": 4.32, "rms_fermi_velocity_1e5_m_per_s": 6.34, "resistivity_times_mean_free_path_1e-16_ohm_m2": 18.4, "lowest_plasma_frequency_eV": 3.32, "highest_plasma_frequency_eV": 5.27, "resistivity_times_mean_free_path_along_best_axis_1e-16_ohm_m2": 14.9, "resistivity_times_mean_free_path_along_worst_axis_1e-16_ohm_m2": 24.8}, "structure": {"cell": {"a": 10.626, "b": 4.187, "c": 7.276, "beta": 117.9}, "sites": [["Ca", "4i", 0.3604, 0, 0.2305], ["Pd", "4i", 0.3732, 0, 0.7938], ["Al", "2a", 0, 0, 0], ["Al", "4i", 0.1512, 0, 0.4377]], "relaxed_in": "r²SCAN", "starting_structure": "a calculated one from the Alexandria database"}, "ground_state": {"method": "r²SCAN", "program": "dft", "energy_above_hull_meV_per_atom": 1, "magnetic_order": "none"}, "notes_on_the_results": {"notes": ["The plasma frequency is 5.27 eV along b, 4.13 at 10° from the normal to the ab plane and 3.32 at 10° from a, with a root mean square of 4.32. On their own k-mesh, these sums have 0.36 states per eV and atom at the Fermi level.", "The resistivity times λ is 14.9 × 10⁻¹⁶ Ω m² along b, 18.0 at 12° from the normal to the ab plane and 24.8 at 12° from a, with a harmonic mean of 18.4."]}, "run_times": {"this_property": ["r²SCAN single point with band energies, 8 runs (7 atoms, 300 k-points): from 8 s (bands at 320 k-points) to 18 s (bands at 1,436 k-points) on 16 vCPUs (AMD EPYC), summing to 89 s.", "BoltzTraP2, band interpolation and Boltzmann transport, 4 runs (7 atoms, 5 bands): from 9 s (144 irreducible k-points) to 66 s (2,871 irreducible k-points) on 4 vCPUs (AMD EPYC), summing to 99 s.", "Together these used 30 vCPU-minutes."]}}